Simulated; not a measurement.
{"film": "amorphous InGaZnO₄", "defect": "one added H", "method": "Plane-wave PAW DFT in VASP 6.6.1, with the potentials In_d, Ga_d_GW, Zn, O and H, at 450 eV, in a periodic amorphous cell of about 72 metal atoms, made self-consistent at the one k-point (¼, ¼, ¼). Each run begins with a rough one in PBEsol, which in a charged cell gives a BRMIX warning, as it starts from neutral atoms. Every run is a single point at a structure that r²SCAN relaxed in our DFT code, in a cell that a learned potential had quenched. A defect's structure is a minimum from a search about one site. It needn't be the lowest there, nor its charge the stable one. The cell has one defect for about 100 O, and a uniform background cancels any charge. Its O are matched to the perfect film's by the least movement, which also names any vacant site, and a distance from the defect is from the nearest of that site and its H. r²SCAN and LAK are meta-GGAs, and HSE06 is a screened hybrid. A quadrupole coupling, as NMR sees it, is C_Q = eQV_zz/h, where V_zz is the largest principal value in size of the electric field gradient at the nucleus, with the atoms at rest and no spin. η is that tensor's asymmetry, from 0 to 1, and near 1 the sign of C_Q means little. Q is 2.85783 for ²H, −25.58 for ¹⁷O, 772 for ¹¹⁵In, 107 for ⁷¹Ga and 122 for ⁶⁷Zn, in mb (Pyykkö, Mol. Phys. 116, 1328, 2018), the last good to 8%. The cores are frozen, so their polarisation is left out. The atoms described are any H, any hydroxyl's O, the nearest metal to any H on metal and, where electrons are trapped, the nearby metal or pair of metals whose spheres gain most s electrons in r²SCAN. Beside an H, those must also match the metals that hold the electrons in our DFT code. If that leaves no O or no metal, the most changed one is added, which is that within 4 Å whose 1s level the defect moves most, up or down. In, Ga and Zn count as bonded to O within 2.65, 2.35 and 2.5 Å, and to H within 2.45, 2.2 and 2.25, and H to O within 1.3.", "film's_making": "The film is modelled by 8 cubic, periodic and stoichiometric cells of 168 atoms, with no surface and no hydrogen of their own. A learned potential cooled each from a melt, at 10 K/ps from 1,900 to 700 K, at no pressure. r²SCAN relaxed the cells to zero pressure, though a cube keeps a shear stress of about 1 GPa, and aged them: it put a vacancy (neutral, and +2) or a proton at each O, or a hydride beside each metal atom, relaxed, undid that and relaxed again, and kept any form that was over 0.04 eV lower with no O–O or metal–metal bond. A wider search can still find lower ones. A sputtered or ALD film isn't made so, and its structure may differ.", "known_errors": "Against PySCF's r²SCAN with all electrons in 11 small molecules, the gradients at In, Ga and Zn were on average 10 to 12% too small with the usual potentials, and 2 to 4% with semicore ones, which free the next s and p shells. With either they were about 4% too small at O, and 3% too large at H. In four cells of amorphous InGaZnO₄, semicore potentials raised In's by 10%, Ga's by 9% and Zn's by 4%. No value here is corrected for that. In five defects' cells with the usual potentials, a cutoff of 600 eV or four k-points moved an element's in r²SCAN by under 1% on average. No larger cell was tried, and no second code has repeated a film.", "lab_check": "Against seven measured couplings of Zn, Ga and O in crystalline oxides and hydroxides, r²SCAN's median miss was 20%, which misses our bar of 15%, LAK's 20% and HSE06's 18%. r²SCAN's were 20 to 26% too small at three Ga, 43% at the one Zn, and up to 17% too large at three O. With semicore potentials, which we tried afterwards, its median miss was 18%. We found none at In or H, or in a film.", "series": "Quadrupole couplings: added H atoms in amorphous InGaZnO₄", "cell": {"name": "cell 3, site 109", "atoms_with_no_defect": "In24 Ga24 Zn24 O96", "side_Å": 12.92, "film's_density_g/cm³": 5.84}, "charge": "−1", "hydrogen_is": "H on metal", "atoms_within_4_Å_of_the_defect_or_described_below,_by_their_numbers_in_this_cell,_xyz_in_Å": "H 168: 0.00 0.00 0.00; Zn 50: -0.89 1.37 0.70; Ga 37: 1.58 -0.61 -0.61; In 16: -1.50 -1.11 -0.93; O 73: 0.44 -1.62 -1.74; O 121: 1.74 -1.26 1.12; O 109: -0.39 2.14 -1.34; O 81: -2.57 0.44 0.06; O 152: 0.72 2.29 1.26; In 22: 0.01 -1.38 2.36; O 102: -1.56 -2.05 0.97; O 88: 2.48 1.07 -0.53; O 89: -1.18 0.48 2.56; Zn 70: 1.33 2.75 -0.62; O 97: -1.79 -0.38 -2.94; Zn 69: -1.29 1.50 -2.88; O 167: 3.19 -1.24 -1.62; Zn 65: -0.15 -1.23 -3.72; Ga 47: 3.33 -0.79 1.92; Zn 67: -3.47 -1.41 1.27", "about_this_form": ["This form came from a search for H on metal, which usually isn't the lowest at this charge: in r²SCAN a hydroxyl beside a metal–metal bond is often lower."], "nuclei": [{"nucleus": "²H of atom 168", "is": "an H on metal", "neighbours_(and_how_many_O_each_metal_has)": "Zn at 1.78 Å (4 O), Ga at 1.80 Å (4 O), In at 2.08 Å (5 O); nearest O at 2.41 and 2.43 Å", "C_Q_MHz": {"r²SCAN": 0.045, "LAK": 0.046, "HSE06": 0.049}, "η": {"r²SCAN": 0.75, "LAK": 0.76, "HSE06": 0.72}}, {"nucleus": "¹⁷O of atom 73", "is": "the most changed O within 4 Å", "neighbours_(and_how_many_O_each_metal_has)": "Ga at 1.89 Å (4 O), Zn at 2.11 Å (5 O), In at 2.15 Å (5 O), In at 2.54 Å (6 O)", "from_the_defect_Å": 2.41, "in_the_perfect_film": "Ga at 1.81 Å (4 O), In at 2.07 Å (5 O), Zn at 2.10 Å (5 O)", "moved_from_there_Å": 0.52, "in_the_perfect_film_in_r²SCAN": {"C_Q_MHz": 4.97, "η": 0.76}, "C_Q_MHz": {"r²SCAN": 3.78, "LAK": 3.41, "HSE06": 4.02}, "η": {"r²SCAN": 0.85, "LAK": 0.91, "HSE06": 0.81}}, {"nucleus": "⁶⁷Zn of atom 50", "is": "the nearest metal to an H on metal", "neighbours": "O at 1.94, 2.02, 2.08 and 2.24 Å; H at 1.78 Å; nearest metal Zn at 2.93 Å", "from_the_defect_Å": 1.78, "in_the_perfect_film": "O at 1.90, 1.93, 2.14, 2.26 and 2.43 Å; nearest metal Zn at 2.89 Å", "moved_from_there_Å": 0.31, "in_the_perfect_film_in_r²SCAN": {"C_Q_MHz": 40.3, "η": 0.92}, "C_Q_MHz": {"r²SCAN": 27.0, "LAK": 27.2, "HSE06": 26.9}, "η": {"r²SCAN": 0.88, "LAK": 0.89, "HSE06": 0.94}}], "other_atoms_within_4_Å": {"columns": "the atom (and its neighbours), its distance from the defect in Å, C_Q in MHz in the perfect film in r²SCAN, the same here in r²SCAN, LAK and HSE06, and η here in r²SCAN", "rows": ["Ga 37 (4 O and 1 H, was 4 O) 1.80 21.0 14.0 14.0 14.7 0.95", "In 16 (5 O and 1 H, was 5 O) 2.08 168 271 268 282 0.42", "O 121 (InGa2) 2.43 5.84 4.91 4.58 5.13 0.14", "O 109 (InZn3) 2.56 2.55 2.07 -1.95 2.22 0.97", "O 81 (InZn3, was InZn2) 2.60 5.05 -3.57 -3.31 -3.77 0.73", "O 152 (GaZn2) 2.72 4.44 4.34 4.03 4.48 0.91", "In 22 (6 O) 2.74 92 -67 -66 69 0.94", "O 102 (In3Zn) 2.75 1.67 -1.69 -1.61 1.83 0.92", "O 88 (InGaZn2) 2.76 -3.24 -3.18 -3.12 -3.24 0.74", "O 89 (In2Zn2) 2.86 -3.34 -3.43 -3.34 -3.65 0.45", "Zn 70 (5 O) 3.12 10.7 11.4 11.6 11.3 0.67", "O 97 (InGaZn2) 3.46 -2.04 -1.61 -1.53 -1.71 0.82", "Zn 69 (4 O) 3.49 21.6 21.2 21.6 21.7 0.75", "O 167 (In2GaZn) 3.78 -2.24 -1.59 -1.49 -1.67 0.41", "Zn 65 (5 O) 3.92 25.9 28.9 29.5 29.0 0.20", "Ga 47 (4 O) 3.92 11.0 -11.2 -11.2 -11.7 0.88", "Zn 67 (5 O, was 4 O) 3.96 17.7 15.9 16.4 16.2 0.93"]}, "run_times": ["r²SCAN ground state, with core levels and field gradients, in VASP, 2 runs (168 to 169 atoms): 440 to 1,016 s each on 16 vCPUs (AMD EPYC).", "LAK ground state, with core levels and field gradients, in VASP (169 atoms): 862 s on 16 vCPUs (AMD EPYC).", "HSE06 ground state, with core levels and field gradients, in VASP (169 atoms): 4,119 s on 16 vCPUs (AMD EPYC)."]}